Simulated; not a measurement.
{"material": "amorphous SiO₂/largely crystalline HfO₂ with an oxide layer of Po, at 3.6×10¹⁴ cations/cm²", "family": "thinner and thicker dipole layers between amorphous silica and largely crystalline hafnia", "design": {"dopant": "Po", "codopant": null, "share": 50, "cations": 4}, "added_cations_1e14_per_cm2": {"Po": 3.63}, "method": "Learned potentials made this structure. NEP89 quenched the two films, and PET-MAD relaxed them, and then, with every mass set to 25 u, melted the middle of the stack at 5000 K, held it at 3200 K for 4.5 ps, cooled it to 1400 K in 9 ps and then to 100 K, and relaxed it. r²SCAN at 500 eV (PAW, Γ point, dipole correction) then relaxed it for up to 12 steps, towards 0.12 eV/Å. Atoms tagged 0 stayed where the potentials put them, and those tagged 2 moved as one body. The undoped stacks' and crystalline oxides' values were calculated beforehand in the DFT code, with the same PAW files. A threshold shift is the vacuum step of a blank, which is the same stack with a layer of HfO₂, less this stack's. The blank's layer has as many cations as this one. What HSE06 adds to the blank is taken from a blank with eight. No cell was tested for whether bonds still join the silica to the hafnia.", "check_against_measurements": "At this dose the method failed its check. With La, Al and Y, mean shifts from the blank were 0.165 V off, where predicting no shift gives 0.166, though the three came out in the measured order. From the stack with no layer, which wasn't the check's zero, they were 0.05 V off. The measured values were interpolated or scaled from other doses, and the other elements and quantities are unchecked at this one. No measured shift was compared for Po.", "limits": "There is no silicon channel, gate metal or fixed charge, and the layer was put at the interface by hand. The potentials have no explicit long-range electrostatics. PET-MAD's energies favour large dipoles more than r²SCAN's do, so it probably exaggerates differences between layers. The slab's free faces can set its gap. The melt's height is fixed by an assumed volume for each oxide, which the added thickness mostly repeats.", "note": "This is one small glass. Its step scatters from glass to glass by 0.6 to 1.2 V, depending on the layer, so only the mean of many is a prediction. A state's shares are as the DFT code divides it among the atoms, and another division would give other shares.", "zero_of_the_shifts": "The blank only adds HfO₂ to HfO₂, which should shift nothing, yet its vacuum step lies 0.21 ± 0.05 V from that of the stack with no layer, for an unknown cause. So the zero of these shifts is unsure by about that much, and those from the blank were mostly more negative than the measured ones.", "threshold_shift_of_all_cells_V": {"mean": -0.795, "standard_error": 0.072, "cells": 125, "mean_from_the_stack_with_no_layer": -0.567}, "r2SCAN": {"vacuum_step_hafnia_less_silica_eV": -1.168, "slab_gap_eV": 3.204, "highest_filled_state_shares": {"O": 0.96, "Si": 0.0, "Hf": 0.04, "Po": 0.0}, "lowest_empty_state_shares": {"O": 0.41, "Si": 0.0, "Hf": 0.09, "Po": 0.5}, "threshold_shift_V": -0.175, "largest_force_left_eV_per_angstrom": 0.09, "dopants": {"Po": {"effective_coordination_number": 3.76, "oxygen_bond_angstrom": 2.096, "share_of_its_oxygens_on_Si": 0.06, "share_of_its_oxygens_on_Hf": 1.0}}, "Si_O_Si_bridges": 44, "oxygens_on_one_Si": 9, "O_O_bonds": 0}, "structure_from_the_learned_potentials": {"cell_angstrom": [10.5, 10.5, 28.0], "elements": "O O O O O Si Si O Si Si Si O Si Si O O O Si O Si Si O O Si Si Si O O O O O Si O O O O O O O O Si O O O Si O O O O O O O O Si O O O Si Si O Si Si Si O Si O Si O O O O O Hf O O O Hf O Hf O O O O O O O Hf O O O Hf Hf O O O O Hf O O O O O O Hf Hf O Hf O Hf O O Hf O O Hf Hf O O Hf O Hf O Hf O Hf O Hf O O Hf O Hf O O Hf O O O O O O O Hf Hf O Po Po O O Po O O O O Po O", "tags": "101011000000111100101101001100010011001110100001010111001011010010110110211222221212112212212221212111111112222111222112211211122212121221211211111111111111", "positions_angstrom": [[9.986, 7.727, 10.855], [6.463, 9.793, 5.309], [10.392, 8.063, 13.493], [7.145, 3.904, 5.69], [5.958, 6.043, 14.295], [9.264, 0.848, 9.031], [5.062, 9.721, 6.147], [4.737, 3.018, 6.233], [2.286, 0.317, 6.227], [1.471, 7.931, 7.496], [6.609, 5.971, 8.582], [3.157, 4.156, 7.963], [2.661, 6.462, 11.552], [10.248, 7.013, 12.283], [1.249, 8.276, 9.073], [3.877, 5.975, 12.546], [5.326, 6.929, 8.208], [5.747, 4.28, 6.425], [2.99, 8.038, 11.292], [3.699, 2.698, 7.423], [0.348, 8.94, 10.239], [6.109, 10.447, 14.564], [3.79, 0.089, 5.591], [5.017, 6.92, 13.307], [8.681, 3.822, 6.258], [6.807, 9.943, 8.576], [9.78, 10.03, 9.761], [7.204, 9.955, 12.171], [4.597, 8.189, 6.037], [6.177, 4.528, 7.976], [0.676, 4.201, 8.602], [3.727, 1.785, 10.1], [8.748, 3.639, 7.878], [8.982, 10.395, 5.37], [1.178, 6.198, 12.229], [7.005, 6.025, 10.142], [1.889, 9.407, 6.938], [8.011, 6.479, 7.861], [9.749, 2.192, 9.786], [7.632, 0.788, 9.0], [2.195, 4.255, 9.271], [4.516, 2.015, 8.642], [1.584, 0.953, 17.955], [9.978, 0.842, 7.586], [9.97, 1.032, 5.97], [5.452, 10.163, 7.686], [8.366, 7.775, 5.547], [4.842, 2.15, 11.203], [2.732, 6.909, 7.243], [1.143, 9.62, 11.501], [0.962, 0.732, 5.362], [5.946, 7.612, 12.141], [3.06, 0.336, 10.439], [2.917, 9.693, 11.689], [9.45, 2.54, 5.611], [2.49, 1.681, 7.1], [4.615, 9.824, 12.048], [7.912, 9.303, 5.888], [5.985, 9.113, 11.518], [6.318, 9.151, 9.914], [9.066, 6.73, 6.602], [8.047, 5.335, 11.196], [4.341, 6.862, 6.898], [4.889, 5.607, 5.993], [7.431, 0.173, 13.603], [9.337, 5.275, 5.92], [9.736, 3.681, 9.146], [4.414, 2.214, 19.123], [0.046, 7.358, 6.932], [2.576, 5.556, 10.176], [8.904, 6.09, 12.377], [7.828, 9.237, 7.522], [9.536, 9.339, 21.151], [4.034, 5.839, 18.889], [8.878, 10.28, 14.136], [0.149, 0.589, 20.872], [6.868, 7.588, 22.242], [5.717, 2.338, 22.681], [4.277, 2.337, 21.162], [2.908, 9.33, 22.624], [7.176, 9.27, 18.776], [0.464, 5.839, 22.687], [4.129, 9.508, 19.02], [5.717, 5.842, 22.681], [0.162, 1.96, 15.381], [9.664, 8.632, 18.167], [6.869, 4.089, 22.247], [2.907, 5.833, 22.635], [2.128, 5.105, 15.986], [0.15, 4.087, 20.875], [9.534, 2.339, 21.154], [4.144, 9.944, 14.701], [2.871, 0.587, 20.676], [5.397, 4.087, 20.866], [2.908, 2.329, 22.64], [9.215, 2.187, 19.03], [9.535, 5.839, 21.15], [7.983, 4.088, 16.362], [0.465, 2.336, 22.691], [0.043, 3.738, 17.582], [6.815, 2.849, 18.322], [0.658, 9.69, 15.694], [2.144, 3.27, 13.866], [7.356, 0.69, 18.688], [10.43, 1.72, 17.331], [1.922, 7.446, 17.589], [5.959, 2.903, 12.575], [5.398, 7.585, 20.856], [4.28, 5.835, 21.161], [2.874, 7.575, 20.676], [8.156, 2.342, 22.619], [7.876, 7.439, 18.479], [8.392, 1.043, 16.944], [5.258, 4.164, 16.505], [1.617, 7.584, 22.261], [1.615, 4.084, 22.267], [8.125, 4.089, 20.662], [6.837, 5.458, 18.422], [3.904, 7.897, 17.925], [8.124, 0.593, 20.662], [6.865, 0.589, 22.245], [3.64, 9.445, 16.567], [3.394, 3.422, 15.431], [8.156, 9.339, 22.612], [5.015, 4.06, 18.528], [3.096, 3.482, 17.614], [3.571, 0.732, 17.885], [2.872, 4.076, 20.683], [0.466, 9.336, 22.688], [4.282, 9.335, 21.153], [3.628, 1.454, 15.868], [1.617, 0.585, 22.263], [4.308, 8.05, 14.224], [0.153, 7.589, 20.867], [8.531, 4.156, 18.425], [5.717, 9.339, 22.675], [8.157, 5.842, 22.614], [5.593, 7.296, 17.082], [8.127, 7.586, 20.66], [8.255, 6.948, 16.547], [9.356, 5.904, 19.024], [5.395, 0.589, 20.86], [0.318, 10.023, 13.683], [6.626, 5.851, 16.143], [0.263, 1.359, 12.723], [0.141, 7.931, 16.55], [6.725, 2.269, 16.153], [7.122, 4.304, 11.981], [9.221, 4.653, 10.309], [0.184, 3.052, 13.699], [2.561, 10.107, 13.351], [4.9, 3.282, 14.124], [2.499, 2.897, 10.128], [5.757, 0.776, 17.403], [1.767, 5.002, 17.962], [7.398, 1.805, 13.389]]}, "structure_after_r2SCAN": {"cell_angstrom": [10.5, 10.5, 28.0], "elements": "O O O O O Si Si O Si Si Si O Si Si O O O Si O Si Si O O Si Si Si O O O O O Si O O O O O O O O Si O O O Si O O O O O O O O Si O O O Si Si O Si Si Si O Si O Si O O O O O Hf O O O Hf O Hf O O O O O O O Hf O O O Hf Hf O O O O Hf O O O O O O Hf Hf O Hf O Hf O O Hf O O Hf Hf O O Hf O Hf O Hf O Hf O Hf O O Hf O Hf O O Hf O O O O O O O Hf Hf O Po Po O O Po O O O O Po O", "tags": "101011000000111100101101001100010011001110100001010111001011010010110110211222221212112212212221212111111112222111222112211211122212121221211211111111111111", "positions_angstrom": [[9.994, 7.739, 10.902], [6.463, 9.793, 5.309], [10.575, 8.002, 13.54], [7.145, 3.904, 5.69], [6.012, 5.739, 14.044], [9.276, 0.847, 9.039], [5.062, 9.721, 6.147], [4.737, 3.018, 6.233], [2.286, 0.317, 6.227], [1.471, 7.931, 7.496], [6.609, 5.971, 8.582], [3.157, 4.156, 7.963], [2.652, 6.378, 11.502], [10.298, 6.997, 12.31], [1.245, 8.253, 9.074], [3.859, 5.793, 12.442], [5.326, 6.929, 8.208], [5.747, 4.28, 6.425], [3.019, 7.946, 11.269], [3.699, 2.698, 7.423], [0.352, 8.924, 10.234], [6.267, 10.27, 14.406], [3.79, 0.089, 5.591], [5.048, 6.686, 13.159], [8.681, 3.822, 6.258], [6.807, 9.943, 8.576], [9.806, 10.033, 9.766], [7.301, 9.656, 12.034], [4.597, 8.189, 6.037], [6.177, 4.528, 7.976], [0.676, 4.201, 8.602], [3.721, 1.731, 10.073], [8.748, 3.639, 7.878], [8.982, 10.395, 5.37], [1.18, 6.109, 12.193], [7.044, 5.988, 10.132], [1.889, 9.407, 6.938], [8.011, 6.479, 7.861], [9.726, 2.205, 9.79], [7.636, 0.767, 9.043], [2.186, 4.209, 9.253], [4.516, 2.015, 8.642], [1.737, 0.582, 17.761], [9.978, 0.842, 7.586], [9.97, 1.032, 5.97], [5.452, 10.163, 7.686], [8.366, 7.775, 5.547], [4.873, 2.049, 11.14], [2.732, 6.909, 7.243], [1.201, 9.558, 11.474], [0.962, 0.732, 5.362], [5.921, 7.415, 11.982], [3.112, 0.256, 10.41], [2.957, 9.601, 11.636], [9.45, 2.54, 5.611], [2.49, 1.681, 7.1], [4.676, 9.691, 12.028], [7.912, 9.303, 5.888], [5.997, 8.93, 11.421], [6.282, 9.06, 9.83], [9.066, 6.73, 6.602], [8.113, 5.338, 11.185], [4.341, 6.862, 6.898], [4.889, 5.607, 5.993], [7.56, -0.048, 13.397], [9.337, 5.275, 5.92], [9.74, 3.689, 9.138], [4.524, 1.793, 18.752], [0.046, 7.358, 6.932], [2.556, 5.524, 10.118], [8.93, 6.096, 12.402], [7.828, 9.237, 7.522], [9.704, 8.855, 20.781], [4.179, 5.431, 18.568], [8.983, 10.074, 13.965], [0.317, 0.105, 20.501], [7.036, 7.105, 21.872], [5.884, 1.855, 22.311], [4.445, 1.853, 20.791], [3.076, 8.847, 22.254], [7.223, 8.825, 18.456], [0.632, 5.356, 22.317], [4.272, 8.98, 18.698], [5.885, 5.358, 22.311], [0.537, 1.486, 15.016], [9.749, 8.24, 18.03], [7.037, 3.606, 21.877], [3.075, 5.35, 22.265], [2.007, 4.544, 15.544], [0.318, 3.604, 20.504], [9.702, 1.856, 20.784], [4.27, 9.723, 14.536], [3.039, 0.104, 20.306], [5.565, 3.603, 20.495], [3.076, 1.846, 22.27], [9.365, 1.664, 18.643], [9.703, 5.356, 20.78], [8.065, 3.69, 16.003], [0.633, 1.853, 22.321], [0.128, 3.204, 17.144], [6.92, 2.403, 17.99], [0.522, 9.605, 15.779], [2.452, 2.854, 13.472], [7.476, 0.227, 18.349], [10.579, 1.096, 16.971], [1.995, 6.939, 17.183], [6.158, 2.723, 12.38], [5.566, 7.102, 20.486], [4.448, 5.351, 20.79], [3.042, 7.091, 20.305], [8.324, 1.859, 22.249], [7.902, 6.998, 18.187], [8.452, 0.593, 16.555], [5.333, 3.864, 16.209], [1.785, 7.101, 21.89], [1.783, 3.6, 21.897], [8.292, 3.605, 20.292], [6.978, 5.014, 18.091], [4.0, 7.396, 17.597], [8.292, 0.109, 20.292], [7.033, 0.106, 21.874], [3.665, 9.058, 16.316], [3.545, 3.031, 15.178], [8.324, 8.856, 22.242], [5.118, 3.66, 18.2], [3.19, 3.173, 17.301], [3.696, 0.231, 17.71], [3.04, 3.593, 20.313], [0.634, 8.853, 22.318], [4.449, 8.852, 20.783], [3.779, 1.085, 15.651], [1.785, 0.101, 21.892], [4.4, 7.802, 14.114], [0.32, 7.106, 20.496], [8.669, 3.66, 18.033], [5.885, 8.855, 22.304], [8.324, 5.359, 22.244], [5.774, 6.894, 16.844], [8.294, 7.103, 20.289], [8.407, 6.585, 16.255], [9.525, 5.394, 18.626], [5.563, 0.105, 20.489], [0.434, 10.05, 13.657], [6.781, 5.423, 15.835], [0.263, 1.264, 12.471], [0.159, 7.675, 16.334], [6.783, 1.779, 15.863], [7.262, 4.216, 11.924], [9.308, 4.704, 10.297], [0.491, 2.881, 13.542], [2.639, 9.986, 13.301], [5.154, 2.85, 13.983], [2.493, 2.844, 10.11], [5.847, 0.302, 17.106], [1.715, 4.533, 17.541], [7.563, 1.567, 13.138]]}, "run_times": ["melt and quench of 2 cells with the learned potential PET-MAD, 64 runs (156 atoms): 1,996 to 5,693 s each on 4 vCPUs (AMD EPYC, Intel Xeon).", "r²SCAN relaxation, 128 runs (156 atoms): 351 to 2,498 s each on 16 vCPUs (AMD EPYC, Intel Xeon).", "HSE06 single point, 4 runs (156 atoms): 860 to 1,402 s each on 16 vCPUs (AMD EPYC, Intel Xeon)."]}